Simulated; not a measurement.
{"property": "hyperfine couplings of a paramagnetic defect, as ESR and ENDOR would see them", "host": "SiGe, ordered as zinc blende (the real alloy is random)", "formula": "SiGe", "defect": "a vacancy of Ge", "symbol": "v_Ge", "charge": -2, "spin_S": "1", "method": "Every coupling is calculated by DFT, and not measured, in the plane-wave PAW program VASP 6.6.1 (a patched build), with the tensors as in Szász, Hornos, Marsman and Gali (Phys. Rev. B 88, 075202). Each is under its method's name: the screened hybrid HSE06; DD-PBE0, an unscreened hybrid with a share of 1/ε∞ = 0.081 of exact exchange (with ε∞ from HSE06 in our DFT code); the meta-GGA r²SCAN; or the GGA PBEsol. With less exact exchange a trapped carrier tends to spread further. The cell has 216 sites, on r²SCAN's lattice from our DFT code, with the Γ point alone, a cutoff of 280 eV and the PAW files Ge_GW and Si_GW. The starting structure and the spin came from an earlier search over sites, shapes and spins, in r²SCAN and HSE06 in our DFT code. HSE06 relaxed it at that spin, aiming at forces under 0.05 eV/Å. Each method was then made self-consistent at that one structure and spin, from HSE06's orbitals. To show the one k-point's error, which is probably smaller in the hybrids, PBEsol was also run on a 2×2×2 Monkhorst–Pack mesh. It leaves out the frozen core's polarisation at Ge and Si. No quadrupole coupling is given for Ge, as the field gradient there depends too much on the PAW file or on spin–orbit coupling. No zero-field splitting is given, since this method can't give one for spins on heavier atoms or on separate anions. The calculation is scalar-relativistic, with no spin–orbit coupling, and so has no g shift and no orbital term. It has no vibrations either. Nuclear spins, moments and abundances are from EasySpin's table, after Stone (IAEA INDC(NDS)-0658 and 0650).", "lab_check": "For nuclei other than transition-metal guests' own, the method passed its check against 73 measured couplings of 45 centres: HSE06's median error in a coupling's size was 7%, with 65 within 30%. DD-PBE0's was 7%, r²SCAN's 10% and PBEsol's 19%. HSE06's median error in 16 measured quadrupole couplings' sizes was 8%, and 58 of 71 centres had the point group of their source's model. Signs weren't checked, and many of the measured values were read from abstracts or from others' tables. Another 8 measured centres have no finished calculation.", "known_error": "In tests in HSE06 on a few centres, the largest coupling of the atom with the most spin changed by up to 7% in a cell twice as large (5 centres, in SiC, AlN, Si₃N₄ and HfO₂), by up to 3% with a higher cutoff and finer grids (9 centres), and by under 1% when relaxed further (10). In the first two of those tests, weaker couplings changed by up to 11% and 6%. All of those were at the Γ point. For five more centres in smaller cells of InGaZnO₄, In₂O₃ and ZnO, three of them at a mean-value point, the higher cutoff and finer grids changed none by over 4%. In narrower gaps the spin reaches further, and the errors are larger: for Se⁺ in Si, in PBEsol, 512 sites on a mesh changed the nearest Si's coupling by about 20%, and a weaker one by over a factor of two. Each PAW file was tested on a few small radicals or free ions, against all-electron X2C in PySCF in the same functional, with the coupling's operator by our own code. Each isotope below has VASP's error in a for the worst test with s-like spin, and for the worst with pure p or d spin, whose a comes from polarisation alone, where there was such a test. Those errors are percentages of the all-electron HSE06 value, and a positive one lies on the side away from zero. With p or d spin, much of r²SCAN's and PBEsol's difference from HSE06 in a is this error in the core's treatment, so b and the atoms' spins compare the functionals more fairly. The field gradients weren't tested in that way. Quadrupole couplings of B, Zn, Ga, Ge and In may be somewhat off. Searching 61 defects again, with three times the random moves, found a lower state at 7 of their 183 stable charges (4%).", "definitions": "Couplings are for H = S·A·I, with the state's whole spin S, and include the sign of the isotope's magnetic moment. The isotropic part a is the contact term. The axial part b is half of the dipolar principal value of largest size, so an axial tensor has a + 2b along its axis and a − b across it. At g = 2, 28.0 MHz splits a line by 1 mT. Vzz is the electric field gradient's principal value of largest size, and η is |Vxx − Vyy|/|Vzz|. In the methods other than HSE06, b and Vzz are from the principal values whose axes lie nearest to HSE06's. An atom's spin is the net spin, in electrons, of all the space that is nearer to it than to any other atom, so a vacancy's is shared among its neighbours. The parts by angular momentum are those within its PAW sphere, which misses much of a diffuse orbital and can take in some of a neighbour's. Places are in Å from the defect's middle. They and the axes are in the Cartesian frame of the primitive cell below. A small v is a vacancy.", "notes": ["The search met a lower state, at this charge or another, in which the host had rearranged further or another defect had formed. That state wasn't taken as a start.", "The search left doubts about this state, such as whether the rearranged host holds its carrier as much as the defect does, or whether it's the lowest."], "structure_in_HSE06": {"in_words": "A 4-fold site of Ge is empty.", "atoms_as_element_x_y_z_spin": ["Si -1.25 1.06 -1.06 0.23", "Si -1.26 -1.08 1.07 0.23", "Si 1.26 -1.11 -1.09 0.23", "Si 1.26 1.09 1.11 0.23"]}, "spin_on_all_atoms_by_element": {"HSE06": {"Ge": 0.64, "Si": 1.35}, "DD-PBE0": {"Ge": 0.68, "Si": 1.32}, "r²SCAN": {"Ge": 0.64, "Si": 1.36}, "PBEsol": {"Ge": 0.72, "Si": 1.28}, "PBEsol on the mesh": {"Ge": 0.7, "Si": 1.3}}, "isotopes": {"²⁹Si": {"I": "1/2", "γ/2π_MHz/T": -8.465, "natural_abundance_percent": 4.6832, "tests_on_radicals": {"with s-like spin": {"all_electron_a_in_HSE06_MHz": -416, "VASP's_error_percent": {"HSE06": 1, "r²SCAN": -5, "PBEsol": 2}}, "with pure p spin": {"all_electron_a_in_HSE06_MHz": -145, "VASP's_error_percent": {"HSE06": 3, "r²SCAN": -15, "PBEsol": 8}}, "VASP's_error_in_b_in_HSE06_percent": -1}}, "⁷³Ge": {"I": "9/2", "γ/2π_MHz/T": -1.49, "Q_barn": -0.19, "natural_abundance_percent": 7.73, "tests_on_radicals": {"with s-like spin": {"all_electron_a_in_HSE06_MHz": -209, "VASP's_error_percent": {"HSE06": 1, "r²SCAN": -2, "PBEsol": 1}}, "with pure p spin": {"all_electron_a_in_HSE06_MHz": -60.2, "VASP's_error_percent": {"HSE06": -3, "r²SCAN": -14, "PBEsol": 0}}, "VASP's_error_in_b_in_HSE06_percent": 1}}}, "about_the_shells": "No symmetry was imposed on the runs. The approximate point group has those of the crystal's operations that keep the nearby atoms within 0.07 Å (0.2 Å in a flexible network, if its bonds match), and the main spins and their couplings within 15%, in HSE06 or on a mesh if one was run. Spins and tensors are averaged over it, since the supercell and its k-point often have less symmetry than the defect. Where they split like nuclei by more than that, the group found is too low. A shell is the nuclei of one element that lie about as far from the defect's middle and whose principal values match within about 5% of the largest, by symmetry or by chance. Its values are their mean, and its place, neighbours and axis are those of one of them. Only the defect's own atoms, those with the most spin and the most strongly coupled are given, and none that lies nearly as close to the defect's image in the next cell. The values are for one frozen structure, whose spin can be gathered on fewer atoms than ESR finds. A real centre that hops or tunnels between like distortions shows their average, and one on another of the host's sites may differ.", "approximate_point_group": "D2d", "shells": [{"nucleus": "²⁹Si", "count": 4, "role": "the one with the most spin in HSE06", "place_Å": "1.26 -1.11 -1.09", "neighbours": "3 Ge at 2.43 to 2.50 Å", "spin_on_each_atom": {"HSE06": 0.232, "DD-PBE0": 0.21, "r²SCAN": 0.224, "PBEsol": 0.186, "PBEsol on the mesh": 0.189}, "spin_in_its_sphere_in_HSE06": {"s": 0.051, "p": 0.056, "d": 0.003}, "isotropic_a_MHz": {"HSE06": -232, "DD-PBE0": -205, "r²SCAN": -227, "PBEsol": -188, "PBEsol on the mesh": -172}, "axial_b_MHz": {"HSE06": -9.34, "DD-PBE0": -8.04, "r²SCAN": -8.9, "PBEsol": -6.58, "PBEsol on the mesh": -6.95}, "principal_values_in_HSE06_MHz": [-251, -224, -222], "axis_of_b_in_HSE06": "0.67 -0.52 -0.52"}, {"nucleus": "²⁹Si", "count": 4, "place_Å": "1.37 -4.10 -4.10", "from_the_nearest_atom_with_the_most_spin_Å": 4.24, "neighbours": "4 Ge at 2.40 to 2.44 Å", "spin_on_each_atom": {"HSE06": 0.039, "DD-PBE0": 0.038, "r²SCAN": 0.04, "PBEsol": 0.035, "PBEsol on the mesh": 0.036}, "spin_in_its_sphere_in_HSE06": {"s": 0.004, "p": 0.014, "d": 0.001}, "isotropic_a_MHz": {"HSE06": -16.4, "DD-PBE0": -14.5, "r²SCAN": -18.2, "PBEsol": -12.8, "PBEsol on the mesh": -16.1}, "axial_b_MHz": {"HSE06": -2.4, "DD-PBE0": -2.3, "r²SCAN": -2.43, "PBEsol": -2.08, "PBEsol on the mesh": -1.92}, "principal_values_in_HSE06_MHz": [-21.2, -14.2, -13.7], "axis_of_b_in_HSE06": "-0.57 0.58 0.58"}, {"nucleus": "⁷³Ge", "count": 4, "place_Å": "-0.06 2.62 -2.62", "from_the_nearest_atom_with_the_most_spin_Å": 2.51, "neighbours": "4 Si at 2.41 to 2.51 Å", "spin_on_each_atom": {"HSE06": 0.066, "DD-PBE0": 0.061, "r²SCAN": 0.062, "PBEsol": 0.056, "PBEsol on the mesh": 0.053}, "spin_in_its_sphere_in_HSE06": {"s": 0.01, "p": 0.027, "d": 0.002}, "isotropic_a_MHz": {"HSE06": -17.6, "DD-PBE0": -15.9, "r²SCAN": -17.4, "PBEsol": -14.4, "PBEsol on the mesh": -14.2}, "axial_b_MHz": {"HSE06": -1.52, "DD-PBE0": -1.38, "r²SCAN": -1.45, "PBEsol": -1.24, "PBEsol on the mesh": -1.09}, "principal_values_in_HSE06_MHz": [-20.7, -16.4, -15.8], "axis_of_b_in_HSE06": "-0.55 -0.59 0.59"}, {"nucleus": "²⁹Si", "count": 8, "place_Å": "4.15 -4.14 -1.38", "from_the_nearest_atom_with_the_most_spin_Å": 4.19, "neighbours": "4 Ge at 2.40 to 2.41 Å", "spin_on_each_atom": {"HSE06": 0.018, "DD-PBE0": 0.018, "r²SCAN": 0.018, "PBEsol": 0.018, "PBEsol on the mesh": 0.019}, "spin_in_its_sphere_in_HSE06": {"s": 0.001, "p": 0.007}, "isotropic_a_MHz": {"HSE06": -6.03, "DD-PBE0": -5.75, "r²SCAN": -6.93, "PBEsol": -5.82, "PBEsol on the mesh": -6.47}, "axial_b_MHz": {"HSE06": -1.18, "DD-PBE0": -1.19, "r²SCAN": -1.19, "PBEsol": -1.13, "PBEsol on the mesh": -1.18}, "principal_values_in_HSE06_MHz": [-8.38, -4.88, -4.81], "axis_of_b_in_HSE06": "-0.54 0.61 0.59"}, {"nucleus": "⁷³Ge", "count": 4, "place_Å": "0.01 5.52 5.52", "from_the_nearest_atom_with_the_most_spin_Å": 6.37, "neighbours": "4 Si at 2.40 to 2.42 Å", "spin_on_each_atom": {"HSE06": 0.015, "DD-PBE0": 0.015, "r²SCAN": 0.015, "PBEsol": 0.015, "PBEsol on the mesh": 0.014}, "spin_in_its_sphere_in_HSE06": {"s": 0.001, "p": 0.008, "d": 0.001}, "isotropic_a_MHz": {"HSE06": -2.06, "DD-PBE0": -1.8, "r²SCAN": -2.35, "PBEsol": -1.79, "PBEsol on the mesh": -2.98}, "axial_b_MHz": {"HSE06": -0.45, "DD-PBE0": -0.45, "r²SCAN": -0.46, "PBEsol": -0.44, "PBEsol on the mesh": -0.32}, "principal_values_in_HSE06_MHz": [-2.95, -1.64, -1.58], "axis_of_b_in_HSE06": "-0.40 0.65 0.65"}, {"nucleus": "⁷³Ge", "count": 8, "place_Å": "2.74 2.70 0.03", "from_the_nearest_atom_with_the_most_spin_Å": 2.43, "neighbours": "4 Si at 2.40 to 2.43 Å", "spin_on_each_atom": {"HSE06": 0.022, "DD-PBE0": 0.023, "r²SCAN": 0.02, "PBEsol": 0.023, "PBEsol on the mesh": 0.025}, "spin_in_its_sphere_in_HSE06": {"s": 0.001, "p": 0.008, "d": 0.002}, "isotropic_a_MHz": {"HSE06": -1.55, "DD-PBE0": -1.92, "r²SCAN": -2.07, "PBEsol": -2.11, "PBEsol on the mesh": -2.78}, "axial_b_MHz": {"HSE06": -0.53, "DD-PBE0": -0.53, "r²SCAN": -0.51, "PBEsol": -0.54, "PBEsol on the mesh": -0.54}, "principal_values_in_HSE06_MHz": [-2.6, -1.1, -0.95], "axis_of_b_in_HSE06": "0.53 0.74 -0.42"}, {"nucleus": "⁷³Ge", "count": 8, "place_Å": "-5.53 0.00 5.53", "from_the_nearest_atom_with_the_most_spin_Å": 6.26, "neighbours": "4 Si at 2.40 to 2.41 Å", "spin_on_each_atom": {"HSE06": 0.006, "DD-PBE0": 0.006, "r²SCAN": 0.006, "PBEsol": 0.007, "PBEsol on the mesh": 0.007}, "spin_in_its_sphere_in_HSE06": {"p": 0.003}, "isotropic_a_MHz": {"HSE06": -0.87, "DD-PBE0": -0.91, "r²SCAN": -0.98, "PBEsol": -1.1, "PBEsol on the mesh": -1.04}, "axial_b_MHz": {"HSE06": -0.18, "DD-PBE0": -0.19, "r²SCAN": -0.18, "PBEsol": -0.19, "PBEsol on the mesh": -0.2}, "principal_values_in_HSE06_MHz": [-1.22, -0.7, -0.68], "axis_of_b_in_HSE06": "0.68 -0.36 -0.64"}], "agreement_between_methods": {"about": "Each is against HSE06. The overlap is 1 − Σ|s − s′|/Σ(|s| + |s′|) over all atoms, and is 1 where their spins are the same. The counts and the mean are over the shells above that have a principal value of 5 MHz or more in HSE06, and the mean is of the changes' sizes, in the principal value whose axis lies nearest to that of HSE06's largest.", "DD-PBE0": {"overlap_of_the_atoms'_spins": 0.94, "shells_with_the_same_sign_of_a": "4 of 4", "same_strongest_shell": true, "mean_change_in_the_largest_principal_value_percent": 8}, "r²SCAN": {"overlap_of_the_atoms'_spins": 0.97, "shells_with_the_same_sign_of_a": "4 of 4", "same_strongest_shell": true, "mean_change_in_the_largest_principal_value_percent": 6}, "PBEsol": {"overlap_of_the_atoms'_spins": 0.88, "shells_with_the_same_sign_of_a": "4 of 4", "same_strongest_shell": true, "mean_change_in_the_largest_principal_value_percent": 15}}, "host_crystal": {"space_group": "F-43m", "primitive_cell_Å": ["2.7734 -2.7734 0.0000", "-2.7734 0.0000 -2.7734", "2.7734 2.7734 0.0000"], "supercell_matrix": [[3, 6, 3], [3, 0, 3], [3, 0, -3]], "nearest_image_Å": 16.6}, "run_times": ["a rough start in PBEsol or PBEsol+U, an HSE06 relaxation, and the couplings in HSE06 and then in the three other methods, and in PBEsol on a mesh, in VASP (215 atoms): 6,808 s on 32 vCPUs (AMD EPYC)."]}